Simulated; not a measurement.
{"formula": "Sc6Ge2AsSe3", "space_group": "C2/m", "property": "Bader charges", "method": {"name": "r²SCAN, with Bader's analysis of the density", "program": "our DFT code", "known_error": "In our tests on over 100 crystals, our DFT code's and VASP's mean charges of an element differed by 0.01 e in the median, and by about 0.3 e at most, in perchlorates, where our DFT code's match a calculation with all the electrons."}, "notes": ["A Bader charge is not an oxidation state: in a salt it's usually smaller, and in an alloy it also counts how the atoms share the space.", "Our own script averages the atoms' charges, and gives any maximum of the density on a bond between two like atoms of a non-metal or metalloid to those atoms.", "Electrons between the atoms, as in an electride, count as an atom's unless the density has a maximum there."], "values": {"mean_charges_e": {"Sc": 1.64, "Ge": -1.89, "As": -1.77, "Se": -1.43}, "mean_basin_volumes_Å3": {"Sc": 11.4, "Ge": 30.4, "As": 30.0, "Se": 30.0}}, "structure": {"cell": {"a": 16.975, "b": 3.874, "c": 7.8, "beta": 103.76}, "sites": [["Sc", "4i", 0.1645, 0, 0.0936], ["Sc", "4i", 0.1695, 0, 0.5757], ["Sc", "4i", 0.4952, 0, 0.7558], ["Ge", "4i", 0.3333, 0, 0.6667], ["As", "2a", 0, 0, 0], ["Se", "2c", 0, 0, 0.5], ["Se", "4i", 0.3345, 0, 0.1658]], "relaxed_in": "r²SCAN", "starting_structure": "a calculated one from the Alexandria database"}, "ground_state": {"method": "r²SCAN", "program": "our DFT code", "energy_above_hull_meV_per_atom": 0, "magnetic_order": "none"}, "run_times": {"this_property": ["Our DFT code, r²SCAN single point with Bader charges (12 atoms, 405 k-points): 20 s on 16 vCPUs (AMD EPYC)."]}}